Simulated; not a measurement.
{"material": "amorphous Hf₀.₆Zr₀.₄O₂ on SiGe₃", "family": "amorphous insulators on silicon, germanium and other cubic channels", "design": {"channel": "SiGe3", "host": "Hf", "guest": "Zr", "share": 0.4, "nitrogen": 0}, "what": "one cell of amorphous Hf₀.₆Zr₀.₄O₂", "formula": "Hf20Zr13O66", "method": "Quenched from the melt with the learned potential PET-MAD, which also gave the vibrations, and relaxed with its cell in r²SCAN (our DFT code). The gap with vibrations is from one snapshot, so its difference from the gap at rest is noisy. A gap is at Γ. It passes over one filled level for every 20 anions, and up to as many empty ones that are spread over fewer than ten atoms. The optical permittivity is from r²SCAN in VASP.", "check_against_measurements": {"summary": "This method failed its check, against internal photoemission from one group on 12 channels and photoemission from seven groups on silicon. Between channels, a change in the insulator's conduction edge over the channel's valence edge was 0.68 eV off (root mean square), where 0.5 was allowed and predicting no change gives 0.70. A change of insulator was 0.69 eV off for electrons, against 0.64, and 0.87 for holes, against 0.92. Without silica, both were about twice as far off as predicting no change. Against internal photoemission, the conduction edges of insulators other than silica lay 0.5 eV too low on silicon, on average, and 0.5 eV too high on germanium. Barriers for holes were 0.7 eV too high on average, and Al₂O₃'s and HfO₂'s on silicon 0.9 to 2.3 eV too high. Nine of the alloy channels weren't compared, SiGe among them. The channel's gap, which the barrier for electrons subtracts, is unchecked, as are the density, the permittivity and the bonds.", "properties": {}}, "caveats": ["By our own rule, a cell is partly crystallised if its cations' strongest Bragg peak is over half a perfect crystal's. Glassy ones have 0.15 to 0.4 of it, and some lie between.", "The hybrid's gaps of these glasses can miss those of real films by about 2 eV either way. Silica's is 9.9 eV against a measured 8.9 (Afanas'ev and Stesmans, 2000)."], "quench_ps": 13.8, "partly_crystallised": false, "density_g_cm3": 7.481, "optical_permittivity_zz": 4.237, "gap_ev": {"r2scan": 4.429, "hse06": 5.525, "dielectric_dependent_pbe0": 6.158, "dielectric_dependent_pbe0_with_vibrations": 5.908}, "cations": {"Hf": {"anions_around": 6.25, "median_bond_angstrom": 2.094}, "Zr": {"anions_around": 6.538, "median_bond_angstrom": 2.115}}, "largest_force_left_ev_angstrom": 0.045, "structure_from_learned_potential": {"lattice_angstrom": [[10.911, 0.0, 0.0], [0.0, 10.911, 0.0], [0.0, 0.0, 10.911]], "sites_fractional": [["O", 0.3499, 0.8684, 0.168], ["Zr", 0.4086, 0.0135, 0.0636], ["O", 0.3848, 0.6813, 0.3738], ["O", 0.5078, 0.4469, 0.0053], ["Hf", 0.355, 0.4986, 0.4085], ["Zr", 0.6356, 0.3036, 0.3913], ["O", 0.7485, 0.3587, 0.5438], ["Zr", 0.4894, 0.7853, 0.266], ["O", 0.7181, 0.125, 0.3853], ["O", 0.5798, 0.9562, 0.1584], ["Hf", 0.3484, 0.2629, 0.2233], ["O", 0.4606, 0.1149, 0.843], ["O", 0.2595, 0.0392, 0.9429], ["O", 0.9264, 0.6722, 0.2544], ["O", 0.9115, 0.665, 0.8624], ["Hf", 0.0176, 0.7602, 0.1136], ["Hf", 0.7544, 0.9758, 0.088], ["Hf", 0.8951, 0.0894, 0.3447], ["O", 0.9644, 0.2571, 0.3349], ["Hf", 0.9478, 0.5047, 0.9515], ["O", 0.2025, 0.099, 0.6025], ["O", 0.3449, 0.9378, 0.7111], ["O", 0.2634, 0.3205, 0.3829], ["Hf", 0.7923, 0.769, 0.3339], ["O", 0.1797, 0.5329, 0.3398], ["O", 0.6768, 0.3652, 0.2178], ["O", 0.0378, 0.913, 0.7207], ["O", 0.2853, 0.0881, 0.202], ["O", 0.84, 0.8085, 0.0527], ["O", 0.0711, 0.5827, 0.0723], ["O", 0.8221, 0.1396, 0.1488], ["O", 0.833, 0.9333, 0.2549], ["Hf", 0.2598, 0.5403, 0.1275], ["O", 0.4903, 0.6866, 0.5785], ["O", 0.9594, 0.5061, 0.4322], ["O", 0.0998, 0.149, 0.8241], ["O", 0.4519, 0.2012, 0.0726], ["O", 0.7663, 0.6621, 0.4839], ["O", 0.2315, 0.6884, 0.7137], ["Zr", 0.0828, 0.9798, 0.5421], ["Hf", 0.6063, 0.5279, 0.1336], ["Hf", 0.5559, 0.0395, 0.4384], ["Hf", 0.2782, 0.1217, 0.7703], ["O", 0.6478, 0.6764, 0.2451], ["O", 0.1901, 0.831, 0.4817], ["O", 0.5325, 0.4445, 0.4609], ["Zr", 0.0808, 0.3649, 0.4186], ["O", 0.8981, 0.016, 0.9171], ["Hf", 0.7467, 0.7588, 0.8881], ["Zr", 0.6918, 0.2423, 0.6885], ["O", 0.3364, 0.4819, 0.5955], ["O", 0.9099, 0.0488, 0.5401], ["O", 0.6943, 0.5892, 0.6806], ["O", 0.5719, 0.1827, 0.5561], ["O", 0.3171, 0.3091, 0.8117], ["O", 0.6331, 0.6557, 0.9879], ["O", 0.7889, 0.486, 0.0514], ["Zr", 0.0495, 0.6765, 0.4075], ["Hf", 0.216, 0.9312, 0.2835], ["O", 0.9998, 0.6455, 0.6119], ["O", 0.0967, 0.4724, 0.8327], ["O", 0.8733, 0.4386, 0.7648], ["Hf", 0.6595, 0.7642, 0.5968], ["O", 0.8704, 0.1983, 0.7264], ["O", 0.2878, 0.5892, 0.9535], ["O", 0.4359, 0.8706, 0.9392], ["O", 0.9466, 0.8226, 0.4405], ["Hf", 0.0618, 0.7341, 0.7604], ["Zr", 0.2701, 0.5044, 0.7717], ["O", 0.4227, 0.4498, 0.24], ["O", 0.0625, 0.3479, 0.5997], ["O", 0.1448, 0.7586, 0.2518], ["O", 0.7942, 0.8357, 0.7115], ["O", 0.6862, 0.059, 0.7267], ["Zr", 0.8561, 0.5198, 0.5958], ["O", 0.5409, 0.9233, 0.5964], ["Hf", 0.4873, 0.2957, 0.9126], ["O", 0.5614, 0.3573, 0.7444], ["Zr", 0.4554, 0.6858, 0.9343], ["O", 0.6344, 0.8589, 0.4047], ["O", 0.0923, 0.8079, 0.938], ["O", 0.492, 0.1918, 0.3346], ["O", 0.0768, 0.9475, 0.1298], ["O", 0.4456, 0.562, 0.7928], ["Zr", 0.3617, 0.8231, 0.5672], ["Hf", 0.5329, 0.5077, 0.6402], ["Zr", 0.5346, 0.9536, 0.7882], ["Hf", 0.0116, 0.3052, 0.77], ["O", 0.0815, 0.034, 0.3639], ["Hf", 0.8635, 0.0114, 0.7339], ["O", 0.6741, 0.2469, 0.9254], ["O", 0.5801, 0.7678, 0.7845], ["O", 0.6744, 0.9278, 0.9268], ["O", 0.237, 0.3675, 0.1139], ["O", 0.4398, 0.6519, 0.1263], ["Hf", 0.7837, 0.2948, 0.0581], ["O", 0.9433, 0.3181, 0.9661], ["Zr", 0.0806, 0.992, 0.9529], ["O", 0.3938, 0.9334, 0.4002]]}, "structure_after_r2scan": {"lattice_angstrom": [[10.872, -0.248, -0.246], [-0.248, 10.905, 0.089], [-0.246, 0.089, 10.892]], "sites_fractional": [["O", 0.3435, 0.8693, 0.1655], ["Zr", 0.4094, 0.0118, 0.0609], ["O", 0.3841, 0.6761, 0.3514], ["O", 0.4959, 0.4464, 0.0055], ["Hf", 0.3596, 0.4977, 0.3999], ["Zr", 0.6351, 0.3073, 0.394], ["O", 0.7487, 0.3705, 0.5454], ["Zr", 0.4885, 0.7856, 0.2547], ["O", 0.7177, 0.1298, 0.3775], ["O", 0.5833, 0.9583, 0.1482], ["Hf", 0.3427, 0.2617, 0.2156], ["O", 0.4595, 0.1172, 0.8401], ["O", 0.2591, 0.0298, 0.9354], ["O", 0.9204, 0.6671, 0.2624], ["O", 0.9076, 0.6646, 0.8561], ["Hf", 0.0176, 0.7546, 0.1218], ["Hf", 0.7632, 0.9729, 0.0823], ["Hf", 0.8944, 0.0933, 0.3453], ["O", 0.972, 0.2596, 0.3598], ["Hf", 0.9452, 0.5092, 0.9526], ["O", 0.1875, 0.0981, 0.602], ["O", 0.3466, 0.9442, 0.7047], ["O", 0.2584, 0.3231, 0.3701], ["Hf", 0.7917, 0.7674, 0.3364], ["O", 0.175, 0.5346, 0.3832], ["O", 0.6783, 0.3683, 0.2172], ["O", 0.0413, 0.9064, 0.7331], ["O", 0.2814, 0.0868, 0.196], ["O", 0.8424, 0.8045, 0.0487], ["O", 0.076, 0.58, 0.0791], ["O", 0.8325, 0.1398, 0.1512], ["O", 0.8328, 0.9307, 0.2549], ["Hf", 0.2685, 0.5347, 0.1033], ["O", 0.484, 0.6828, 0.5678], ["O", 0.9585, 0.4982, 0.4574], ["O", 0.0971, 0.1482, 0.8291], ["O", 0.4484, 0.2018, 0.0704], ["O", 0.7569, 0.6613, 0.4871], ["O", 0.2446, 0.6927, 0.706], ["Zr", 0.0724, 0.9635, 0.5405], ["Hf", 0.6084, 0.5303, 0.1264], ["Hf", 0.5573, 0.0408, 0.4363], ["Hf", 0.2725, 0.1197, 0.7666], ["O", 0.6458, 0.6788, 0.2375], ["O", 0.1885, 0.8268, 0.4863], ["O", 0.5333, 0.4437, 0.4609], ["Zr", 0.0929, 0.3677, 0.4494], ["O", 0.899, 0.018, 0.9187], ["Hf", 0.7451, 0.7551, 0.8799], ["Zr", 0.7045, 0.2546, 0.6935], ["O", 0.339, 0.4718, 0.5861], ["O", 0.9048, 0.0375, 0.538], ["O", 0.6912, 0.6012, 0.6922], ["O", 0.5862, 0.1847, 0.5538], ["O", 0.3145, 0.3073, 0.8101], ["O", 0.629, 0.6515, 0.9762], ["O", 0.7897, 0.4908, 0.05], ["Zr", 0.0487, 0.6705, 0.4174], ["Hf", 0.2172, 0.9332, 0.2873], ["O", 0.0001, 0.6552, 0.6208], ["O", 0.0885, 0.4919, 0.833], ["O", 0.8617, 0.4254, 0.7649], ["Hf", 0.6518, 0.7691, 0.5905], ["O", 0.8855, 0.2025, 0.7056], ["O", 0.2834, 0.586, 0.9335], ["O", 0.4378, 0.873, 0.9354], ["O", 0.9466, 0.818, 0.4471], ["Hf", 0.0786, 0.7271, 0.7737], ["Zr", 0.2614, 0.489, 0.7516], ["O", 0.4202, 0.452, 0.2321], ["O", 0.1095, 0.3627, 0.6383], ["O", 0.1408, 0.7583, 0.2644], ["O", 0.7852, 0.8457, 0.709], ["O", 0.694, 0.0717, 0.7386], ["Zr", 0.8495, 0.5323, 0.6059], ["O", 0.5439, 0.9277, 0.5951], ["Hf", 0.4882, 0.2962, 0.9108], ["O", 0.5666, 0.3561, 0.7447], ["Zr", 0.4511, 0.6884, 0.9177], ["O", 0.6338, 0.8591, 0.4025], ["O", 0.0973, 0.7977, 0.9493], ["O", 0.4875, 0.1937, 0.3355], ["O", 0.0744, 0.9415, 0.1302], ["O", 0.4397, 0.5506, 0.7862], ["Zr", 0.3575, 0.8198, 0.5751], ["Hf", 0.5308, 0.5062, 0.6415], ["Zr", 0.5382, 0.9608, 0.7879], ["Hf", 0.0151, 0.3071, 0.7883], ["O", 0.0784, 0.0269, 0.3639], ["Hf", 0.8672, 0.0169, 0.7321], ["O", 0.6747, 0.2501, 0.9378], ["O", 0.5661, 0.7716, 0.7756], ["O", 0.6763, 0.9205, 0.9235], ["O", 0.236, 0.3615, 0.0952], ["O", 0.4387, 0.6563, 0.1093], ["Hf", 0.7857, 0.299, 0.0716], ["O", 0.944, 0.3235, 0.9732], ["Zr", 0.0806, 0.9839, 0.9521], ["O", 0.3908, 0.9332, 0.3994]]}, "run_times": ["r²SCAN and HSE06 on the channel's crystal in our DFT code (8 atoms): 227 s on 16 vCPUs (AMD EPYC).", "melt, quench and vibrations of the glass with PET-MAD, 6 runs (99 atoms): 1,323 to 3,395 s each on 4 vCPUs (AMD EPYC, Intel Xeon).", "r²SCAN relaxation of the glass in our DFT code, 6 runs (99 atoms): 97 to 280 s each on 16 vCPUs (AMD EPYC, Intel Xeon).", "levels of the glass in our DFT code, once with HSE06 and twice with dielectric-dependent PBE0, 6 runs (99 atoms): 339 to 911 s each on 16 vCPUs (AMD EPYC, Intel Xeon).", "melt and quench of the insulator on the channel with PET-MAD, 10 runs (224 atoms): 622 to 1,335 s each on 16 vCPUs (AMD EPYC, Intel Xeon).", "r²SCAN relaxation of the stack in our DFT code, 10 runs (224 atoms): 238 to 698 s each on 16 vCPUs (AMD EPYC, Intel Xeon)."]}